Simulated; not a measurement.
{"formula": "Mg24Zr5", "space_group": "I-43m", "property": "magnetic ground state among collinear orders", "method": {"name": "r²SCAN", "program": "dft", "known_error": "On metals with no moment on V to Ni or in an f shell in our tests, it told rightly whether a magnet has a net moment or is an antiferromagnet in 4 of 7, gave moments to 7 of 18 that have no magnetic order, and made weak magnets' moments several times too large. Its competing phases and elements may have used any of our builds. Put on one zero, their energies agreed within 0.13 meV per atom in nine of ten, but about one magnetic run in fifty ended in another state."}, "notes": ["The moments are spins alone, and a site's is that within a sphere whose radius is about 0.4 of its atom's shortest bond.", "A label such as Zr1 counts that element's sites, in the structure's order.", "r²SCAN can give a metal moments that are too large, or that the real one lacks, and can choose the wrong order."], "caution": "Some of these results are doubtful; see the notes after them.", "values": {"magnetic_order": "ferromagnetic", "kind_of_order_is_decided_in_this_method": true, "net_moment_μB_per_formula_unit": 4.97, "magnetisation_T": 0.09, "site_moments_μB": {"Zr1": 0.79, "Zr2": 0.56}, "spin_polarisation_at_fermi_level_percent": -20, "list_of_orders": [{"order": "parallel spins", "energy_meV_per_magnetic_atom": 0}, {"order": "spins opposed in none of the Zr1–Zr2 pairs at 3.41 Å, none of the Zr2–Zr2 pairs at 5.56 Å and half at 5.85 Å", "energy_meV_per_magnetic_atom": 8.8}, {"order": "spins opposed in none of the Zr1–Zr2 pairs at 3.41 Å, none of the Zr2–Zr2 pairs at 5.56 Å and all at 5.85 Å", "energy_meV_per_magnetic_atom": 16.1}, {"order": "spins opposed in all of the Zr1–Zr2 pairs at 3.41 Å, none of the Zr2–Zr2 pairs at 5.56 Å and all at 5.85 Å (0.2 to 1.0 μB on Zr)", "energy_meV_per_magnetic_atom": 17.5}]}, "structure": {"cell": {"a": 10.895}, "sites": [["Mg", "24g", 0.0904, 0.0904, 0.2799], ["Mg", "24g", 0.1463, 0.1463, 0.5387], ["Zr", "2a", 0, 0, 0], ["Zr", "8c", 0.3195, 0.3195, 0.3195]], "relaxed_in": "r²SCAN", "starting_structure": "a calculated one from the Alexandria database"}, "ground_state": {"method": "r²SCAN", "program": "dft", "energy_above_hull_meV_per_atom": 52}, "notes_on_the_results": {"notes": ["By their coarse meshes of k-points, the list's energies can be several meV off.", "The polarisation is averaged over about 0.1 eV, and is negative since it favours the minority spin.", "This is the lowest state found from nine collinear starts. The list's distances and energies, per Zr, are from rougher runs with fewer k-points, on the structure relaxed from parallel spins. An order that turns over less often, as with two layers up and two down, or unevenly, as with one spin in four, lies closer to parallel spins, at +7.1 meV per Zr with the full k-points, but isn't counted as the best other state. The list leaves out further states, from +26 up."]}}